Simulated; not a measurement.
{"formula": "K3NiO2", "space_group": "P4_12_12", "property": "lattice thermal conductivity", "of": {"temperature_K": 300}, "method": {"name": "harmonic phonons by finite displacements in r²SCAN", "program": "Our DFT code for the forces and phonopy 4.13 for the interpolation, with our own scripts for the force constants and sums", "known_error": "In our tests of r²SCAN, 11 of 136 crystals with a measured structure had an imaginary mode, and in 7 crystals whose lowest mode was at 20i to 73i cm⁻¹, VASP's lay within 9 cm⁻¹ of it."}, "notes": ["The remaining notes are on the crystal's structure and ground state.", "r²SCAN can choose the wrong magnetic order, or give one to a crystal that really has none."], "caution": "Some of these results are doubtful; see the notes after them.", "structure": {"cell": {"a": 6.022, "c": 13.744}, "sites": [["K", "4a", 0.0568, 0.0568, 0], ["K", "8b", 0.0232, 0.4771, 0.6247], ["Ni", "4a", 0.5041, 0.5041, 0], ["O", "8b", 0.1987, 0.2116, 0.2382]], "relaxed_in": "r²SCAN", "starting_structure": "a measured one from the Crystallography Open Database"}, "values": {"conductivity_W_per_m_K": null}, "ground_state": {"method": "r²SCAN", "program": "our DFT code", "energy_above_hull_meV_per_atom": 0, "magnetic_order": "ferromagnetic", "kind_of_order_is_decided_in_this_method": false}, "notes_on_the_results": {"notes": ["No conductivity was calculated, since the Boltzmann equation needs every phonon to be real.", "There are imaginary modes at 1 of the 6 wavevectors that were calculated. The lowest calculated mode is 14i cm⁻¹ at M. It has 92% of its kinetic energy on K. K moves furthest. So the crystal would probably distort at 0 K, unless zero-point motion prevents it. Heat can make such a structure stable, which harmonic phonons can't show.", "The remaining notes are on the crystal's structure and ground state.", "The magnetic order is undecided, since the lowest states are too close to rank with confidence.", "The gap depends on the order: in r²SCAN and on the same k-points, another state, with opposed spins and no net moment, has a gap that is 0.08 eV wider.", "Without a U, the gap in r²SCAN of a compound with moments on an open d shell can be several times too narrow."]}, "run_times": {"this_property": ["Our DFT code, r²SCAN single point, 85 runs (spin-polarised): from 27 s (24 atoms, 128 k-points) to 11 min (48 atoms, 64 k-points) on 16 vCPUs, summing to 8.6 h.", "Our DFT code, PBEsol+U single point, 2 runs (24 atoms, spin-polarised): 17 s (18 k-points) and 62 s (72 k-points) on 4 vCPUs (AMD EPYC).", "Our DFT code, PBEsol+U relaxation (24 atoms, 18 k-points, spin-polarised, 6 steps): 10 s on 16 vCPUs (AMD EPYC).", "Our DFT code, PBEsol+U single point with band energies (24 atoms, 72 k-points, bands at 30 k-points, spin-polarised): 32 s on 16 vCPUs (AMD EPYC).", "Our DFT code, PBEsol+U single point with band energies (24 atoms, 72 k-points, bands at 3 k-points, spin-polarised): 56 s on 4 vCPUs (AMD EPYC).", "Our DFT code, PBEsol+U DFPT permittivity and Born charges with their ground state (24 atoms, 32 k-points, 128-point k-mesh for the field's response in a reduced basis, spin-polarised): 6.4 min on 16 vCPUs (AMD EPYC).", "phonopy, phonon spectrum and thermal properties from given force constants (24 atoms): 3 s on 4 vCPUs (AMD EPYC).", "phonopy, phonon density of states from given force constants (24 atoms): 3 s on 4 vCPUs (AMD EPYC).", "Together these used 140 vCPU-hours."]}}